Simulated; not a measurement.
{"formula": "BaIrPdGa2", "space_group": "P4/nmm", "property": "electric field gradients and quadrupole couplings", "method": {"name": "r²SCAN", "program": "our DFT code", "known_error": "These runs use's own PAW data, which differ from the ground state's."}, "notes": ["The gradients are for atoms at rest. Vzz is the tensor's principal value of largest size. A coupling is the size of eQVzz/h, for the isotope's tabulated quadrupole moment Q (Stone, IAEA, INDC(NDS)-0833, 2021). A site's number counts its element's sites in the structure's order.", "Spin–orbit coupling is left out, which can move the gradients at and beside Ir. In our tests it moved some heavy elements' by next to nothing, and Bi's in Bi₂Se₃ by over half."], "caution": "Some of these results are doubtful; see the notes after them.", "structure": {"origin_choice": 2, "cell": {"a": 4.511, "c": 10.118}, "sites": [["Ba", "2c", 0.25, 0.25, 0.246], ["Ir", "2c", 0.25, 0.25, 0.6212], ["Pd", "2a", 0.75, 0.25, 0], ["Ga", "2b", 0.75, 0.25, 0.5], ["Ga", "2c", 0.25, 0.25, 0.8757]], "relaxed_in": "r²SCAN", "starting_structure": "a calculated one from the Open Quantum Materials Database"}, "values": {"sites": {"Ba": {"Vzz_1e21_V_per_m2": -0.5, "asymmetry": 0.0, "isotope": "137Ba", "quadrupole_coupling_size_MHz": 2.86, "highest_NQR_line_MHz": 1.43}, "Ir": {"Vzz_1e21_V_per_m2": -12.2, "asymmetry": 0.0, "Vzz_axis": "along c (towards a neighbouring Ga)", "isotope": "191Ir", "quadrupole_coupling_size_MHz": 240, "highest_NQR_line_MHz": 120}, "Pd": {"Vzz_1e21_V_per_m2": 9.74, "asymmetry": 0.0, "isotope": "105Pd", "quadrupole_coupling_size_MHz": 155, "highest_NQR_line_MHz": 46.6}, "Ga1": {"Vzz_1e21_V_per_m2": 1.68, "asymmetry": 0.0, "isotope": "69Ga", "quadrupole_coupling_size_MHz": 6.93, "highest_NQR_line_MHz": 3.46}, "Ga2": {"Vzz_1e21_V_per_m2": -5.73, "asymmetry": 0.0, "isotope": "69Ga", "quadrupole_coupling_size_MHz": 23.7, "highest_NQR_line_MHz": 11.8}}}, "ground_state": {"method": "r²SCAN", "program": "our DFT code", "energy_above_hull_meV_per_atom": 75, "magnetic_order": "none"}, "notes_on_the_results": {"notes": ["By Löwdin's projections in our DFT code, Ir's d orbitals hold 8.20 electrons, and dxy + dx²−y² − (dxz + dyz)/2 − dz² is −0.01, with z along the axis of Vzz. These counts move charge from anions to cations, so they compare only between sites with like neighbours, and to about 0.03 electron. A positive imbalance makes Vzz more positive, but uneven p orbitals, which aren't counted, often outweigh it.", "The gradient at Pd is what is left of large parts that cancel. In our repeats of gradients over 0.3 × 10²¹ V/m² that passed our other checks, our DFT code's and VASP's sizes differed by over a quarter at 3 of 36 sites of Pd.", "The gradient at Ir is less sure than the known error says.", "At Ba, Pd, Ga1 and Ga2, a coarser mesh of k-points may change the gradient by up to a quarter, or by 0.04 × 10²¹ V/m² where it is small."]}, "run_times": {"this_property": ["Our DFT code, r²SCAN single point with electric field gradients (10 atoms, 1,960 k-points): 67 s on 4 vCPUs (Intel Xeon).", "Our DFT code, r²SCAN single point with electric field gradients on a coarser k-mesh as a check (10 atoms, 968 k-points): 24 s on 4 vCPUs (Intel Xeon).", "Our DFT code, r²SCAN single point (10 atoms, 432 k-points): 36 s on 4 vCPUs (Intel Xeon).", "Together these used 8.5 vCPU-minutes."]}}